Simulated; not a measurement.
{"formula": "Y8Mg2In", "space_group": "C2/m", "property": "orbital make-up of the electronic states", "method": {"name": "r²SCAN, with Löwdin's projections of the states", "program": "our DFT code", "known_error": "In our tests on 61 crystals, our DFT code and VASP agreed within 0.05 eV on a centre and 1 point on a share nine times in ten, but another choice of orbitals often changes a share by 10 to 60% of itself, and typically moves a centre by 0.1 eV, or by 0.3 for an early metal's d and 0.7 for a metal's p."}, "notes": ["Our DFT code projects the states on free atoms' orbitals, made orthogonal by Löwdin's method, and our own script averages over energy, so counts and shares are approximate.", "A shell's centre is the mean energy of the middle 80% of its filled states, over all its element's atoms, and its marks are the means around their 10% and 90% points. Its count includes its share of the bonds, so a formally empty shell has one too.", "Energies are from the Fermi level, and states are counted down to −17 eV. A shell may have gaps between its marks, so its centre is a mean and needn't be a level. Weight in a distant band can pull a mark far out, and the centre too.", "Densities of states are of both spins, and are converged to about 5%, except beside narrow peaks and in dips. Those at the Fermi level are averaged over about 0.1 eV, so beside a steep edge they take in its tail.", "The rest of the states lies in shells that aren't named, such as most elements' outer s, or in no orbital, as between the atoms. Most metals' empty p shells aren't projected on, so their neighbours' counts and shares take in part of that weight.", "The d shell of Y is wide enough to take in part of the neighbours' states, so its weight in the filled states and at the Fermi level can be too high.", "These states are calculated without spin–orbit coupling, which would split In 5p."], "caution": "The crystal's structure or ground state is in some doubt; see the notes after the results.", "structure": {"cell": {"a": 16.474, "b": 5.358, "c": 8.612, "beta": 120.34}, "sites": [["Y", "4i", 0.0942, 0, 0.4523], ["Y", "4i", 0.1812, 0, 0.9466], ["Y", "4i", 0.3635, 0, 0.8164], ["Y", "4i", 0.4348, 0, 0.2802], ["Mg", "4i", 0.2733, 0, 0.3832], ["In", "2a", 0, 0, 0]], "relaxed_in": "r²SCAN", "starting_structure": "a calculated one from the Alexandria database"}, "values": {"filled_shells": {"Y 4d": {"electrons_per_atom": 2.2, "centre_eV": -0.97, "lower_mark_eV": -2.5, "upper_mark_eV": -0.2}, "In 5s": {"electrons_per_atom": 1.2, "centre_eV": -5.59, "lower_mark_eV": -6.1, "upper_mark_eV": -3.4}, "In 5p": {"electrons_per_atom": 2.7, "centre_eV": -1.64, "lower_mark_eV": -3.1, "upper_mark_eV": -0.4}}, "states_at_the_fermi_level_per_eV_per_atom": 0.84, "mean_states_per_eV_per_atom_in_ranges_from_the_fermi_level": {"−1.5 to 0 eV": 1.04, "−0.3 to 0 eV": 1.07, "0 to 0.3 eV": 0.83, "0 to 1.5 eV": 1.01}, "shares_at_the_fermi_level_percent": {"Y 4d": 82, "In 5p": 4, "the rest": 14}, "states_at_the_fermi_level_per_eV_per_atom_of_its_element": {"Y 4d": 0.95, "In 5s": 0.018, "In 5p": 0.41}}, "ground_state": {"method": "r²SCAN", "program": "our DFT code", "energy_above_hull_meV_per_atom": 36, "magnetic_order": "ferromagnetic", "kind_of_order_is_decided_in_this_method": false}, "notes_on_the_results": {"notes": ["Within 1.5 eV of the Fermi level the density of states, per eV and atom and averaged over about 0.1 eV, is highest (1.57) at the upper end of that range. Within 1.5 eV of the Fermi level it is lowest (0.70) at −1.45 eV.", "The remaining notes are on the crystal's structure and ground state.", "The magnetic order is undecided, since the lowest states are too close to rank with confidence. DFT often gives a metal weak moments that the real one lacks, so this one's may not be real."]}, "run_times": {"this_property": ["Our DFT code, r²SCAN single point with density of states (11 atoms, 245 k-points, 1,521-point k-mesh for the density of states, spin-polarised): 2.2 min on 16 vCPUs (AMD EPYC)."]}}